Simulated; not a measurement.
{"formula": "ZrFe6Ge4", "space_group": "R-3m", "property": "surface energy and work function", "of": {"face": "(1 0 -1 1)", "termination": "half a plane of Zr, with Fe at 0.48 Å beneath it as cut"}, "method": {"name": "r²SCAN on a slab", "program": "dft", "known_error": "In our r²SCAN tests on four faces of Fe and Ni, work functions were 0.25 to 1.0 eV too low, and Fe's mean surface energy matched measurement; other magnets' are untested."}, "notes": ["The slab was started in the crystal's magnetic order, and no other was tried at the face.", "The surface stress is rough: in our test on one face of a metal, it went from 0.8 to 1.9 N/m with the mesh and the thickness.", "The moments are sizes, for each element's outermost atoms, however deep those lie. Each is within a sphere whose radius is about 0.4 of its atom's shortest bond, so a change in that bond at the face changes the value by that alone.", "The cut leaves half of one plane on each side, and a face that ends in a whole plane can have very different values.", "The slab is bare and stoichiometric. A learned potential (PET-OMat) chose its cut and starting positions, from which r²SCAN relaxed it. A reconstruction may have been missed, and no other thickness was tried.", "The remaining notes are on the crystal's structure and ground state.", "r²SCAN puts the magnetic metals Cr, Fe and Co too low in energy beside many of their compounds, so one that has been made can seem unstable, most of all where that element is among its competing phases.", "r²SCAN can give a metal moments that are too large, or that the real one lacks, and can choose the wrong order."], "structure": {"cell": {"a": 5.095, "c": 20.052}, "sites": [["Zr", "3a", 0, 0, 0], ["Fe", "18h", 0.1632, 0.8368, 0.4366], ["Ge", "6c", 0, 0, 0.131], ["Ge", "6c", 0, 0, 0.3329]], "relaxed_in": "r²SCAN", "starting_structure": "a calculated one from the Materials Cloud three-dimensional crystals database, as copied in the data set Massive Atomic Diversity", "slab": {"atoms": 66, "thickness_A": 12.9, "surface_cell": {"a": 5.09, "b": 13.69, "gamma": 90.0}}}, "values": {"surface_energy_J_per_m2": 1.61, "work_function_eV": 3.94, "tensile_surface_stress_averaged_over_directions_N_per_m": 1.2, "outer_atoms_move_out_from_slab_middle_A": {"Zr": -0.36}, "moment_within_spheres_of_topmost_atoms_μB": {"Fe": 2.92}, "their_moment_within_spheres_in_the_crystal_μB": {"Fe": 2.72}}, "ground_state": {"method": "r²SCAN", "program": "dft", "energy_above_hull_meV_per_atom": 4, "magnetic_order": "antiferromagnetic"}, "notes_on_the_results": {"notes": ["The cut breaks 22.9 Fe–Ge (2.49 to 2.61 Å), 17.2 Zr–Fe (3.28 Å), 11.5 Fe–Fe (2.60 Å) and 11.5 Zr–Ge (2.63 to 2.94 Å) bonds per nm², for the two new faces together.", "Another cut of this face gives 1.64 J/m², as the mean of its two sides."]}, "run_times": {"this_property": ["The learned potential PET-OMat, first guess at the structure, which DFT may not use (22 atoms): 9 s on 4 vCPUs (AMD EPYC).", "The learned potential PET-OMat, screening and relaxations of candidate slabs, 3 runs (at most 96 atoms): from 51 s (1 face) to 2.1 min (7 faces) on 16 vCPUs (AMD EPYC), summing to 3.9 min.", "r²SCAN relaxation in a fixed cell, 4 runs (spin-polarised, cell with vacuum): from 25 s (22 atoms, 64 k-points, 4 steps) to 5.7 min (66 atoms, 24 k-points, 6 steps) on 16 vCPUs (AMD EPYC), summing to 13 min.", "r²SCAN single point, 7 runs (spin-polarised): from 29 s (22 atoms, 121 k-points, cell with vacuum) to 3.6 min (66 atoms, 44 k-points, cell with vacuum) on 16 vCPUs (AMD EPYC), summing to 19 min.", "Together these used 9.6 vCPU-hours.", "These runs were for 4 cuts of its faces together."]}}